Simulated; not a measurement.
{"series": "Rh(EtCp)(chd)* → Rh(cyclo[CH2CHCHCHCHCH])(EtCp)* + H* (EtCp is ethylcyclopentadienyl, C7H9) (chd is 1,3-cyclohexadiene, C6H8), on the clean faces of conductors", "what_changes": "the face", "about": "These values are gathered from the members' own records, and the series may have further members that aren't given here. A pair of members is compared in the methods that have both. The methods disagree on it if two put it in opposite orders, each by more than any stated margin, and it's otherwise too close to tell if one is within that margin. Signs are counted likewise. A percentage is null where the mean size is within the margin. Agreement between methods doesn't show that they're right.", "quantities": [{"quantity": "the reaction's energy, in eV", "methods_and_checks": ["Plane-wave PAW DFT. rev-vdW-DF2 made the structures and vibrations, from starts that learned potentials proposed, and r²SCAN+rVV10, optB88-vdW and RPBE are single points on those structures. optB88-vdW is close kin to rev-vdW-DF2, so their agreement shows little, and RPBE has no dispersion, so it binds large fragments too weakly. A star marks what is adsorbed. Each fragment is alone in its cell on a clean face, where a film that grows is crowded and rough. Energies are electronic, with no zero-point energy unless they say so. Against 9 binding energies of H, O and small molecules on Ru, Rh and Ir, derived from measurements, the mean absolute error was 0.33 eV (29% of the mean size) in rev-vdW-DF2, 0.49 (43%) in r²SCAN+rVV10, 0.33 (29%) in optB88-vdW and 0.29 (25%) in RPBE. In rev-vdW-DF2, all of them were too strong. RPBE's error is mostly that of NH₃ and two alkanes, which it binds too weakly or not at all. In rev-vdW-DF2, 7 differences between them of over 0.2 eV (0.61 on average) were 25% off, and 100% had the right sign. So rev-vdW-DF2 missed our pass mark (0.2 eV and 25%, with differences under 50% off and 85% right in sign). Trends between faces are barely tested. No measured case had a halogen, a precursor or a large ligand, or was on Mo or a compound. In all 26 whole reactions that were checked against tabulated enthalpies (of metal halides, carbonyls and RuO₄), all four methods put the way from the gaseous precursor to the film too far uphill, by a mean 1.6 to 1.9 eV a molecule (47% to 57% of the mean size). Their spread doesn't show this error, and how it's shared among the steps is unknown."], "members": [{"member": "Rh(100)", "note": "Rh(EtCp)(chd)* is taken as it lands from the gas, with no full bond from its Rh to the slab. A form with one may be much lower, and may be the one in which it lands on another face. Rh(cyclo[CH2CHCHCHCHCH])(EtCp)* has a ring that lies on the slab, and holds its Rh by only one carbon, so it's well on the way to splitting.", "rev-vdW-DF2": -3.47, "r²SCAN+rVV10": -3.91, "optB88-vdW": -3.29, "RPBE": -2.0}, {"member": "Rh(111)", "note": "Rh(EtCp)(chd)* is taken as it lands from the gas, with no full bond from its Rh to the slab. A form with one may be much lower, and may be the one in which it lands on another face. Rh(cyclo[CH2CHCHCHCHCH])(EtCp)* has a ring that lies on the slab, and holds its Rh by only one carbon, so it's well on the way to splitting.", "rev-vdW-DF2": -2.26, "r²SCAN+rVV10": -2.59, "optB88-vdW": -2.11, "RPBE": -0.92}, {"member": "Rh(211)", "note": "Rh(EtCp)(chd)* has a ring that lies on the slab, and holds its Rh by only one carbon, so it's well on the way to splitting. Rh(cyclo[CH2CHCHCHCHCH])(EtCp)* is 0.75 eV higher in rev-vdW-DF2 in the lowest pose found with no bond past the usual limit. Rh(cyclo[CH2CHCHCHCHCH])(EtCp)* has a ring that lies on the slab, and holds its Rh by only one carbon, so it's well on the way to splitting.", "rev-vdW-DF2": -1.68, "r²SCAN+rVV10": -1.86, "optB88-vdW": -1.62, "RPBE": -1.75}], "agreement": {"margin": 0.05, "all methods but RPBE": {"on_each_member's_sign": {"agree": 3, "disagree": 0}, "on_each_pair's_order": {"agree": 3, "disagree": 0}}, "all methods": {"on_each_member's_sign": {"agree": 3, "disagree": 0}, "on_each_pair's_order": {"agree": 2, "disagree": 1}}, "r²SCAN+rVV10 against rev-vdW-DF2": {"on_each_member's_sign": {"agree": 3, "disagree": 0}, "on_each_pair's_order": {"agree": 3, "disagree": 0}, "mean_difference": -0.317, "mean_absolute_difference_as_percent_of_the_mean_size": 12.8, "mean_absolute_difference_in_changes_between_members_as_percent_of_their_mean_size": 14.5}, "optB88-vdW against rev-vdW-DF2": {"on_each_member's_sign": {"agree": 3, "disagree": 0}, "on_each_pair's_order": {"agree": 3, "disagree": 0}, "mean_difference": 0.13, "mean_absolute_difference_as_percent_of_the_mean_size": 5.3, "mean_absolute_difference_in_changes_between_members_as_percent_of_their_mean_size": 6.7}, "RPBE against rev-vdW-DF2": {"on_each_member's_sign": {"agree": 3, "disagree": 0}, "on_each_pair's_order": {"agree": 2, "disagree": 1}, "mean_difference": 0.913, "mean_absolute_difference_as_percent_of_the_mean_size": 38.9, "mean_absolute_difference_in_changes_between_members_as_percent_of_their_mean_size": 86.0}}}, {"quantity": "the barrier, as the rise from the reactants to the highest of them, the top and the products, in eV", "methods_and_checks": ["Plane-wave PAW DFT. rev-vdW-DF2 made the structures and vibrations, from starts that learned potentials proposed, and r²SCAN+rVV10, optB88-vdW and RPBE are single points on those structures. optB88-vdW is close kin to rev-vdW-DF2, so their agreement shows little, and RPBE has no dispersion, so it binds large fragments too weakly. A star marks what is adsorbed. Each fragment is alone in its cell on a clean face, where a film that grows is crowded and rough. Energies are electronic, with no zero-point energy unless they say so. Against 15 barriers of small molecules on Ru, Rh, Ir and NiAl, derived from measurements (three are those of functionals that match molecular beams, one of them RPBE), the mean absolute error was 0.41 eV (46% of the mean size) in rev-vdW-DF2, 0.50 (55%) in r²SCAN+rVV10, 0.35 (39%) in optB88-vdW and 0.16 (18%) in RPBE. On average rev-vdW-DF2 put the 7 from the gas 0.56 eV (77%) too low, the 5 splittings on the surface 0.29 eV (31%) too low and the 3 recombinations 0.28 eV (22%) too high. In rev-vdW-DF2, 29 differences between them of over 0.2 eV (0.87 on average) were 58% off, and 86% had the right sign. So rev-vdW-DF2 missed our pass mark (0.2 eV and 25%, with differences under 50% off and 85% right in sign). RPBE met it. Trends between faces are barely tested. No measured case had a halogen, a precursor or a large ligand, or was on Mo or a silicide. In all 26 whole reactions that were checked against tabulated enthalpies (of metal halides, carbonyls and RuO₄), all four methods put the way from the gaseous precursor to the film too far uphill, by a mean 1.6 to 1.9 eV a molecule (47% to 57% of the mean size). Their spread doesn't show this error, and how it's shared among the steps is unknown."], "members": [{"member": "Rh(100)", "note": "Rh(EtCp)(chd)* is taken as it lands from the gas, with no full bond from its Rh to the slab. A form with one may be much lower, and may be the one in which it lands on another face. Rh(cyclo[CH2CHCHCHCHCH])(EtCp)* has a ring that lies on the slab, and holds its Rh by only one carbon, so it's well on the way to splitting. ", "r²SCAN+rVV10": 1.08, "optB88-vdW": 1.08, "RPBE": 0.85}, {"member": "Rh(111)", "note": "Rh(EtCp)(chd)* is taken as it lands from the gas, with no full bond from its Rh to the slab. A form with one may be much lower, and may be the one in which it lands on another face. Rh(cyclo[CH2CHCHCHCHCH])(EtCp)* has a ring that lies on the slab, and holds its Rh by only one carbon, so it's well on the way to splitting.", "rev-vdW-DF2": 0.77, "r²SCAN+rVV10": 0.81, "optB88-vdW": 0.76, "RPBE": 0.61}, {"member": "Rh(211)", "note": "Further bonds part past its top. Rh(EtCp)(chd)* has a ring that lies on the slab, and holds its Rh by only one carbon, so it's well on the way to splitting. Rh(cyclo[CH2CHCHCHCHCH])(EtCp)* is 0.75 eV higher in rev-vdW-DF2 in the lowest pose found with no bond past the usual limit. Rh(cyclo[CH2CHCHCHCHCH])(EtCp)* has a ring that lies on the slab, and holds its Rh by only one carbon, so it's well on the way to splitting.", "rev-vdW-DF2": 0.55, "r²SCAN+rVV10": 0.56, "optB88-vdW": 0.63, "RPBE": 0.62}]}]}